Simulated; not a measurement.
{"formula": "Co2(TeO3)F2", "space_group": "Pnma", "property": "magnetic ordering temperature, exchange couplings and magnons", "method": {"name": "r²SCAN+U (U = 2.3 eV on Co) fit to collinear orders' energies, with a classical Monte Carlo", "program": "The DFT code and UppASD 6.0.2", "known_error": "On oxides and fluorides with a U it was mostly too low, and came within a quarter of the measured ordering temperature for 7 of 9 in our first test but only 1 of 11 in a second, where it gave 0.1 to 2 times the measured one, and it was far too high for a ferromagnetic iodide."}, "notes": ["These values belong to the calculated collinear order, which may well not be the real one, and another order would have others.", "The couplings are from the energies of collinear orders, with the relaxed crystal held. 12 runs were made, in cells of up to 64 atoms. The k-meshes have 16 to 45 points.", "The model leaves out anisotropy, which can hold a collinear order against a small gain.", "The Curie–Weiss temperature is much rougher than an ordering temperature, and can have the wrong sign where couplings compete.", "A coupling's neighbours are the number of such pairs that an atom of its first site has, on average.", "With the same couplings, quantum spins S would have mean-field and Curie–Weiss temperatures (S + 1)/S times as large as these classical ones.", "With a U the couplings and magnons may still be too strong. Classical spins order too low, which can hide that in the temperature.", "The values leave out spin–orbit coupling.", "The remaining notes are on the crystal's structure and ground state.", "In our tests on oxides, the gap in r²SCAN with a U missed measured ones by 0.5 eV on average, and was about as often too wide as too narrow.", "r²SCAN+U can choose the wrong magnetic order, or give one to a crystal that really has none."], "caution": "Some of these results are doubtful; see the notes after them.", "structure": {"cell": {"a": 7.444, "b": 10.227, "c": 5.291}, "sites": [["Co", "8d", 0.0866, 0.0666, 0.2422], ["Te", "4c", 0.3013, 0.25, 0.6817], ["O", "4c", 0.1467, 0.25, 0.3935], ["O", "8d", 0.0407, 0.6166, 0.0842], ["F", "8d", 0.1619, 0.5419, 0.5752]], "relaxed_in": "r²SCAN+U (U = 2.3 eV on Co)", "starting_structure": "a measured one from the Crystallography Open Database"}, "values": {"neel_temperature_K": null, "mean_field_temperature_K": null, "curie_weiss_temperature_K": -39, "model_keeps_the_order": false, "magnon_bandwidth_meV": null, "mean_spins_with_what_they_induce_μB": {"Co": 3.0}, "chief_couplings": [{"pair": "Co–Co", "distance_Å": 3.31, "neighbours": 1, "spins": "parallel", "J_meV": -1.76}, {"pair": "Co–Co", "distance_Å": 3.72, "neighbours": 2, "spins": "opposed", "J_meV": -0.91}, {"pair": "Co–Co", "distance_Å": 3.75, "neighbours": 1, "spins": "opposed", "J_meV": -2.39}, {"pair": "Co–Co", "distance_Å": 3.84, "neighbours": 2, "spins": "opposed", "J_meV": -2.16}, {"pair": "Co–Co", "distance_Å": 5.28, "neighbours": 2, "spins": "parallel", "J_meV": 0.11}]}, "ground_state": {"method": "r²SCAN+U", "program": "dft", "energy_above_hull_meV_per_atom": 0, "magnetic_order": "antiferromagnetic"}, "notes_on_the_results": {"notes": ["They are fitted to E = −Σ J e·e over pairs of unit vectors, so a positive J favours parallel spins. There are 7 couplings, out to 5.3 Å, which take in those of longer bonds. Of the couplings, 2 are too small to tell from none, and taken as none. The fit misses the energies by 0.03 meV per spin, where those energies span 8.6 meV per spin.", "All of one atom's couplings add up to: Co +6.99 meV. In such a sum each counts as positive where it favours this order. In the model, parallel spins lie 8.5 meV per spin above this order, with the structure held.", "Cooled in UppASD, the model ends in a spiral or canted state, 0.09 meV per spin below this order. That gain is 2.4% of the cooled state's energy. In that state the Co–Co pairs at 3.31 Å that are parallel in this order have a mean cosine of +0.16, and the Co–Co pairs at 3.72 Å that are opposed in this order have a mean cosine of −0.55.", "In a classical Monte Carlo (UppASD) the cooled state orders at 9.9 K, against 28 K in mean field. Since that state isn't the collinear order that was calculated, neither of its temperatures is given as a value."]}, "run_times": {"this_property": ["r²SCAN+U single point, 12 runs (spin-polarised): from 16 s (32 atoms, 45 k-points) to 42 s (64 atoms, 16 k-points) on 16 vCPUs, summing to 5.8 min.", "UppASD, classical Heisenberg Monte Carlo temperature scan with the model's ground state (8 spins and 32 couplings per cell, supercells of some thousands of spins): 64 s on 16 vCPUs (AMD EPYC).", "Together these used 1.8 vCPU-hours."]}}